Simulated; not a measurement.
{"material": "amorphous SiO₂/largely crystalline HfO₂ with an oxide layer of 50% Sn and 50% Te", "family": "dipole layers between amorphous silica and largely crystalline hafnia", "design": {"dopant": "Sn", "codopant": "Te", "share": 50}, "added_cations_1e14_per_cm2": {"Sn": 3.63, "Te": 3.63}, "method": "Learned potentials made this structure. NEP89 quenched the two films, and PET-MAD relaxed them, and then, with every mass set to 25 u, melted the middle of the stack at 5000 K, held it at 3200 K for 4.5 ps, cooled it to 1400 K in 9 ps and then to 100 K, and relaxed it. r²SCAN at 500 eV (PAW, Γ point, dipole correction) then relaxed it for up to 12 steps, towards 0.12 eV/Å. Atoms tagged 0 stayed where the potentials put them, and those tagged 2 moved as one body. The undoped stacks' and crystalline oxides' values were calculated beforehand in the DFT code, with the same PAW files. A threshold shift is the vacuum step of a blank, which is the same stack with a layer of HfO₂, less this stack's.", "check_against_measurements": "This method missed its check: for six elements, differences between mean shifts were 0.32 V off, where 0.25 was allowed and predicting no change gives 0.44. That supports a large change's direction, and not its size. The other quantities are unchecked. No measured shift was compared for Sn. No measured shift was compared for Te.", "limits": "There is no silicon channel, gate metal or fixed charge, and the layer was put at the interface by hand. The potentials have no explicit long-range electrostatics. PET-MAD's energies favour large dipoles more than r²SCAN's do, so it probably exaggerates differences between layers. The slab's free faces can set its gap. The melt's height is fixed by an assumed volume for each oxide, which the added thickness mostly repeats.", "note": "This is one small glass. Its step scatters from glass to glass by 0.6 to 1.2 V, depending on the layer, so only the mean of many is a prediction. A state's shares are as the DFT code divides it among the atoms, and another division would give other shares.", "zero_of_the_shifts": "The blank only adds HfO₂ to HfO₂, which should shift nothing, yet its vacuum step lies 0.26 ± 0.05 V from that of the stack with no layer, for an unknown cause. So the zero of these shifts is unsure by about that much, and those from the blank were mostly more negative than the measured ones.", "threshold_shift_of_all_cells_V": {"mean": -0.39, "standard_error": 0.078, "cells": 126, "mean_from_the_stack_with_no_layer": -0.134}, "r2SCAN": {"vacuum_step_hafnia_less_silica_eV": -1.577, "slab_gap_eV": 3.559, "highest_filled_state_shares": {"O": 0.93, "Si": 0.0, "Hf": 0.03, "Sn": 0.01, "Te": 0.03}, "lowest_empty_state_shares": {"O": 0.55, "Si": 0.01, "Hf": 0.09, "Sn": 0.28, "Te": 0.06}, "threshold_shift_V": -0.062, "largest_force_left_eV_per_angstrom": 0.114, "dopants": {"Sn": {"effective_coordination_number": 5.2, "oxygen_bond_angstrom": 2.039, "share_of_its_oxygens_on_Si": 0.14, "share_of_its_oxygens_on_Hf": 0.62}, "Te": {"effective_coordination_number": 3.09, "oxygen_bond_angstrom": 1.891, "share_of_its_oxygens_on_Si": 0.09, "share_of_its_oxygens_on_Hf": 0.36}}, "Si_O_Si_bridges": 46, "oxygens_on_one_Si": 4, "O_O_bonds": 0}, "HSE06_on_that_structure": {"vacuum_step_hafnia_less_silica_eV": -1.638, "slab_gap_eV": 4.609}, "structure_from_the_learned_potentials": {"cell_angstrom": [10.5, 10.5, 30.0], "elements": "O O Si O Si O Si O O O O Si O Si O O Si O O O O O O Si O O O O Si O O O Si Si Si O O Si O O Si O Si O O Si Si O O Si O Si Si O Si Si O O O O O O O O O O O Si O O Si Si O O Hf Hf O O O Hf Hf O O O O Hf Hf O Hf O Hf Hf O O O O O O O Hf Hf O O O O O O O O O Hf Hf O O O Hf Hf O O Hf O Hf O O O O Hf O Hf Hf O Hf Hf O O O O O Hf O Hf O O O O O O O O O O O Sn Te O Te Te O O Sn O O O O Sn Sn O Te", "tags": "000011001110110101010000001100001000010110110011101011110100011001001010111221221112122122212111212211112111122112121222212221112221122212121221111111111111111111111111", "positions_angstrom": [[2.664, 7.051, 7.65], [5.564, 3.476, 8.122], [6.219, 0.589, 7.152], [2.446, 10.055, 9.062], [3.976, 4.643, 13.042], [6.936, 10.288, 10.477], [6.163, 3.412, 6.621], [1.375, 8.033, 5.618], [6.896, 10.028, 13.095], [6.552, 6.615, 10.233], [0.636, 10.221, 16.937], [8.824, 4.387, 7.439], [3.698, 5.064, 14.596], [5.247, 2.399, 11.591], [7.292, 1.156, 8.264], [0.502, 5.344, 11.197], [5.41, 6.345, 6.128], [3.995, 7.089, 10.01], [6.736, 7.254, 5.819], [9.324, 0.526, 12.62], [0.376, 8.959, 7.869], [8.032, 5.595, 8.119], [9.531, 3.603, 8.68], [0.558, 3.048, 8.702], [3.46, 4.846, 8.7], [6.916, 9.828, 6.417], [4.988, 3.316, 12.924], [6.696, 2.351, 10.82], [0.179, 8.973, 6.271], [4.008, 6.889, 5.434], [3.392, 2.081, 8.722], [5.607, 4.732, 5.804], [1.17, 3.873, 11.499], [7.649, 8.38, 6.609], [3.836, 6.4, 8.578], [9.908, 4.815, 6.299], [5.872, 1.86, 6.155], [8.286, 0.01, 13.754], [5.21, 6.528, 7.726], [1.0, 7.933, 10.176], [10.099, 1.141, 11.351], [7.77, 8.082, 8.22], [5.206, 7.014, 11.099], [9.136, 6.853, 10.185], [9.162, 8.438, 5.972], [3.307, 0.58, 8.1], [7.845, 6.794, 9.22], [0.272, 2.543, 12.044], [0.408, 10.472, 10.509], [0.934, 4.253, 6.193], [2.5, 4.173, 12.408], [4.21, 3.451, 8.986], [7.47, 1.222, 9.895], [4.931, 0.802, 11.851], [1.001, 9.366, 9.383], [5.977, 10.009, 11.771], [0.987, 2.714, 5.572], [4.404, 3.322, 10.569], [1.383, 4.032, 7.723], [1.86, 5.415, 5.56], [4.829, 0.07, 7.848], [1.404, 3.179, 10.048], [9.009, 1.56, 10.228], [2.594, 0.757, 6.645], [7.766, 3.491, 6.64], [10.365, 7.616, 12.506], [0.278, 0.039, 5.764], [2.464, 6.873, 6.03], [5.312, 8.535, 11.682], [0.528, 1.597, 7.953], [0.019, 6.94, 11.059], [1.073, 1.298, 6.423], [4.848, 8.493, 19.114], [5.029, 5.104, 19.034], [8.914, 5.158, 20.358], [2.487, 8.632, 24.146], [1.017, 8.635, 22.752], [7.383, 1.383, 18.75], [8.988, 8.643, 22.545], [2.489, 1.63, 24.145], [8.802, 8.609, 20.392], [2.372, 8.779, 18.556], [7.163, 4.37, 14.522], [1.342, 10.383, 24.566], [10.004, 1.668, 18.723], [2.488, 5.128, 24.143], [10.405, 3.381, 23.03], [2.402, 6.803, 20.376], [7.742, 5.133, 24.13], [3.786, 6.881, 24.515], [5.151, 6.882, 23.04], [6.121, 10.341, 19.165], [3.785, 10.381, 24.52], [7.641, 3.462, 20.219], [10.298, 8.51, 18.94], [7.657, 6.799, 20.655], [8.988, 1.632, 22.548], [10.143, 2.241, 15.613], [1.02, 5.131, 22.747], [5.149, 10.382, 23.042], [3.738, 5.101, 20.529], [5.116, 7.069, 16.946], [8.051, 6.88, 15.684], [2.406, 3.643, 20.221], [3.734, 8.636, 22.559], [4.72, 5.888, 12.21], [10.169, 6.871, 20.87], [2.076, 1.537, 18.94], [7.643, 10.354, 20.714], [6.264, 8.633, 22.746], [5.152, 3.381, 23.039], [3.54, 1.696, 20.394], [7.573, 5.421, 18.468], [6.266, 1.63, 22.753], [4.81, 3.373, 20.997], [10.407, 6.882, 23.028], [3.438, 8.644, 20.514], [9.039, 6.885, 24.498], [6.595, 10.38, 24.564], [7.741, 8.634, 24.131], [8.992, 5.134, 22.544], [6.229, 6.887, 19.232], [1.341, 3.382, 24.566], [9.037, 10.385, 24.508], [3.738, 1.629, 22.559], [4.846, 10.423, 20.832], [0.932, 10.349, 19.061], [7.721, 6.678, 12.908], [7.743, 1.631, 24.135], [10.403, 10.385, 23.032], [3.786, 3.378, 24.515], [7.656, 5.142, 16.361], [8.7, 1.592, 20.384], [6.266, 5.133, 22.745], [6.596, 3.386, 24.56], [1.344, 6.88, 24.561], [4.941, 6.869, 20.951], [9.036, 3.384, 24.501], [1.071, 6.897, 18.904], [3.738, 5.128, 22.559], [6.296, 3.3, 18.645], [1.02, 1.633, 22.75], [6.597, 6.884, 24.559], [10.152, 10.425, 20.746], [0.03, 5.127, 19.026], [5.635, 4.253, 16.789], [7.356, 8.623, 18.891], [4.928, 1.838, 18.966], [9.033, 9.326, 14.543], [9.686, 4.846, 16.528], [5.322, 10.223, 17.294], [7.881, 1.197, 14.816], [9.278, 7.329, 14.189], [8.66, 1.418, 16.599], [2.903, 8.95, 15.592], [0.519, 3.962, 15.615], [8.025, 4.823, 12.937], [2.325, 10.298, 20.64], [2.465, 6.134, 17.551], [4.037, 8.768, 17.197], [9.7, 5.168, 13.802], [10.135, 3.303, 20.839], [1.571, 3.547, 17.139], [0.42, 7.645, 15.457], [0.855, 3.215, 19.034], [4.05, 5.421, 16.559], [7.755, 3.03, 16.976], [1.067, 9.418, 15.293]]}, "structure_after_r2SCAN": {"cell_angstrom": [10.5, 10.5, 30.0], "elements": "O O Si O Si O Si O O O O Si O Si O O Si O O O O O O Si O O O O Si O O O Si Si Si O O Si O O Si O Si O O Si Si O O Si O Si Si O Si Si O O O O O O O O O O O Si O O Si Si O O Hf Hf O O O Hf Hf O O O O Hf Hf O Hf O Hf Hf O O O O O O O Hf Hf O O O O O O O O O Hf Hf O O O Hf Hf O O Hf O Hf O O O O Hf O Hf Hf O Hf Hf O O O O O Hf O Hf O O O O O O O O O O O Sn Te O Te Te O O Sn O O O O Sn Sn O Te", "tags": "000011001110110101010000001100001000010110110011101011110100011001001010111221221112122122212111212211112111122112121222212221112221122212121221111111111111111111111111", "positions_angstrom": [[2.664, 7.051, 7.65], [5.564, 3.476, 8.122], [6.219, 0.589, 7.152], [2.446, 10.055, 9.062], [4.053, 4.494, 12.959], [6.966, 10.19, 10.409], [6.163, 3.412, 6.621], [1.375, 8.033, 5.618], [6.958, 9.872, 12.999], [6.59, 6.578, 10.225], [1.256, 9.736, 16.569], [8.824, 4.387, 7.439], [3.837, 4.782, 14.543], [5.291, 2.284, 11.539], [7.292, 1.156, 8.264], [0.599, 5.277, 10.986], [5.41, 6.345, 6.128], [4.008, 7.052, 10.018], [6.736, 7.254, 5.819], [9.407, 0.357, 12.584], [0.376, 8.959, 7.869], [8.032, 5.595, 8.119], [9.531, 3.603, 8.68], [0.558, 3.048, 8.702], [3.46, 4.846, 8.7], [6.916, 9.828, 6.417], [5.045, 3.166, 12.882], [6.75, 2.255, 10.812], [0.179, 8.973, 6.271], [4.008, 6.889, 5.434], [3.392, 2.081, 8.722], [5.607, 4.732, 5.804], [1.195, 3.817, 11.464], [7.649, 8.38, 6.609], [3.836, 6.4, 8.578], [9.908, 4.815, 6.299], [5.872, 1.86, 6.155], [8.388, -0.304, 13.656], [5.21, 6.528, 7.726], [1.093, 7.872, 10.082], [10.14, 1.048, 11.337], [7.77, 8.082, 8.22], [5.232, 6.93, 11.083], [9.188, 6.844, 10.138], [9.162, 8.438, 5.972], [3.307, 0.58, 8.1], [7.869, 6.792, 9.21], [0.283, 2.477, 12.026], [0.447, 10.393, 10.501], [0.934, 4.253, 6.193], [2.544, 4.088, 12.35], [4.21, 3.451, 8.986], [7.512, 1.137, 9.876], [4.961, 0.687, 11.776], [1.03, 9.33, 9.357], [6.014, 9.902, 11.706], [0.987, 2.714, 5.572], [4.47, 3.271, 10.554], [1.383, 4.032, 7.723], [1.86, 5.415, 5.56], [4.829, 0.07, 7.848], [1.421, 3.073, 10.037], [9.047, 1.471, 10.218], [2.594, 0.757, 6.645], [7.766, 3.491, 6.64], [10.535, 7.488, 12.408], [0.278, 0.039, 5.764], [2.464, 6.873, 6.03], [5.323, 8.443, 11.674], [0.528, 1.597, 7.953], [0.119, 6.871, 10.936], [1.073, 1.298, 6.423], [5.305, 7.877, 18.72], [5.393, 4.487, 18.559], [9.344, 4.51, 19.96], [2.985, 7.994, 23.731], [1.515, 7.997, 22.337], [7.836, 0.736, 18.349], [9.486, 8.005, 22.13], [2.987, 0.992, 23.73], [9.267, 7.989, 19.988], [2.827, 8.107, 18.163], [7.666, 3.807, 14.158], [1.84, 9.745, 24.151], [10.474, 1.038, 18.365], [2.986, 4.49, 23.728], [10.903, 2.743, 22.615], [2.852, 6.208, 20.091], [8.24, 4.495, 23.715], [4.284, 6.242, 24.1], [5.649, 6.244, 22.625], [6.562, 9.702, 18.752], [4.283, 9.743, 24.106], [8.117, 2.796, 19.88], [10.745, 7.918, 18.543], [8.144, 6.184, 20.26], [9.486, 0.994, 22.133], [10.531, 1.613, 15.263], [1.518, 4.492, 22.332], [5.647, 9.744, 22.627], [4.154, 4.503, 20.114], [5.555, 6.435, 16.62], [8.437, 6.32, 15.59], [2.86, 3.018, 19.855], [4.232, 7.998, 22.144], [4.77, 5.77, 12.165], [10.661, 6.236, 20.44], [2.536, 0.941, 18.583], [8.106, 9.717, 20.312], [6.762, 7.995, 22.331], [5.65, 2.743, 22.624], [4.02, 1.079, 19.994], [7.977, 4.75, 18.152], [6.764, 0.992, 22.338], [5.314, 2.776, 20.544], [10.905, 6.244, 22.613], [3.912, 8.013, 20.122], [9.537, 6.247, 24.083], [7.094, 9.742, 24.149], [8.239, 7.995, 23.716], [9.49, 4.496, 22.13], [6.701, 6.28, 18.834], [1.839, 2.744, 24.151], [9.535, 9.747, 24.093], [4.236, 0.991, 22.144], [5.326, 9.79, 20.433], [1.423, 9.72, 18.672], [7.921, 6.332, 12.826], [8.241, 0.993, 23.72], [10.901, 9.747, 22.618], [4.284, 2.74, 24.1], [8.131, 4.484, 16.02], [9.175, 0.945, 20.012], [6.764, 4.495, 22.33], [7.094, 2.748, 24.146], [1.842, 6.241, 24.146], [5.437, 6.213, 20.528], [9.534, 2.746, 24.086], [1.489, 6.272, 18.622], [4.236, 4.49, 22.144], [6.75, 2.672, 18.319], [1.518, 0.995, 22.335], [7.096, 6.246, 24.144], [10.63, 9.797, 20.362], [0.439, 4.478, 18.623], [6.123, 3.556, 16.418], [7.811, 7.99, 18.499], [5.384, 1.181, 18.559], [9.115, 8.963, 14.376], [10.18, 4.271, 16.065], [5.761, 9.576, 16.878], [8.025, 0.806, 14.804], [9.503, 6.996, 14.064], [9.113, 0.816, 16.377], [3.332, 8.293, 15.196], [0.966, 3.282, 15.217], [8.386, 4.539, 12.606], [2.805, 9.66, 20.231], [2.925, 5.365, 17.46], [4.483, 8.126, 16.791], [10.052, 4.896, 13.426], [10.617, 2.668, 20.445], [2.002, 2.885, 16.738], [0.728, 7.263, 15.209], [1.313, 2.601, 18.648], [4.514, 4.744, 16.437], [8.375, 2.492, 16.84], [1.555, 8.915, 14.93]]}, "run_times": ["melt and quench of 2 cells with the learned potential PET-MAD, 64 runs (168 atoms): 2,907 to 5,144 s each on 4 vCPUs (AMD EPYC).", "r²SCAN relaxation, 128 runs (168 atoms): 144 to 926 s each on 16 vCPUs (AMD EPYC, Intel Xeon).", "HSE06 single point, 4 runs (168 atoms): 432 to 620 s each on 16 vCPUs (AMD EPYC)."]}